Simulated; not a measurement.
{"formula": "Ca6Ag5In", "space_group": "Cmmm", "property": "relaxed structure and formation energy", "method": {"name": "r²SCAN", "program": "dft", "known_error": "On alloys and other crystals with few anions or none in our tests, it missed measured formation enthalpies by 0.05 eV per atom and volumes by 1.5% on average. Its competing phases and elements may have used any of our builds. Put on one zero, their energies agreed within 0.13 meV per atom in nine of ten, but about one magnetic run in fifty ended in another state."}, "notes": ["A learned potential took the relaxation's first steps, and DFT finished it. No distortion of lower symmetry was looked for, except any that an order of spins or orbitals brings, so the crystal may be unstable against one.", "The hull is built from a list of measured and predicted phases of these elements, in the same method. Most of those were relaxed by a learned potential and then loosely by DFT, which in a few left the potential's cell as it was.", "In our tests the cohesive energies of 22 transition metals missed by 0.4 eV per atom on average, and a compound carries its elements' errors in proportion.", "The states at the Fermi level are averaged over about 0.1 eV.", "A label such as Ca1 counts that element's sites, in the structure's order.", "The formation energy is relative to fcc Ca, fcc Ag and tetragonal In.", "Our list of phases has no other structure of this formula, so none was compared."], "values": {"formation_energy_eV_per_atom": -0.323, "energy_above_hull_meV_per_atom": 31, "cohesive_energy_eV_per_atom": 2.76, "band_gap_eV": 0.0, "states_at_fermi_level_per_eV_per_atom": 0.68, "unenhanced_sommerfeld_coefficient_mJ_per_K2_per_mol_of_atoms": 1.59, "density_g_per_cm3": 4.83, "volume_Å3_per_atom": 25.64, "magnetic_order": "none", "dimensions_of_bonding": 3, "is_polar": false, "nearest_neighbours_Å": {"Ca–Ag": 3.15, "Ca–In": 3.24}, "neighbours": {"Ca1": "6 Ag (2 at 3.15 and 4 at 3.20 Å), 2 In at 3.24 Å and 6 Ca (1 at 3.65, 4 at 3.74 and 1 at 3.78 Å)", "Ca2": "7 Ag at 3.19 to 3.27 Å, 1 In at 3.24 Å and 6 Ca (2 at 3.66, 1 at 3.69 and 3 at 3.74 Å)", "Ag1": "8 Ca (4 at 3.20 and 4 at 3.25 Å), 2 In at 3.71 Å and 4 Ag at 3.72 Å", "Ag2": "8 Ca (2 at 3.19, 2 at 3.20 and 4 at 3.23 Å) and 6 Ag (2 at 3.71 and 4 at 3.72 Å)", "Ag3": "8 Ca (2 at 3.15, 4 at 3.22 and 2 at 3.27 Å), 2 In at 3.64 Å and 2 Ag at 3.72 Å", "In": "8 Ca at 3.24 Å and 6 Ag (4 at 3.64 and 2 at 3.71 Å)"}, "lowest_mixture_of_other_formulas": [{"formula": "CaAg", "space_group": "Pnma", "share_of_atoms": 0.833, "formation_energy_eV_per_atom": -0.308, "structure_is_by_analogy": true}, {"formula": "CaIn", "space_group": "I4/mmm", "share_of_atoms": 0.167, "formation_energy_eV_per_atom": -0.586, "structure_is_from": "the Materials Project"}], "energy_above_that_mixture_meV_per_atom": 31}, "structure": {"cell": {"a": 5.259, "b": 15.754, "c": 7.428}, "sites": [["Ca", "4k", 0, 0, 0.2454], ["Ca", "8n", 0, 0.331, 0.2514], ["Ag", "2b", 0.5, 0, 0], ["Ag", "4i", 0, 0.167, 0], ["Ag", "4j", 0, 0.1599, 0.5], ["In", "2c", 0.5, 0, 0.5]], "relaxed_in": "r²SCAN", "before_relaxation": {"source": "a calculated one from the Alexandria database", "space_group": "Cmmm", "cell": {"a": 5.307, "b": 15.945, "c": 7.41}, "sites": [["Ca", "4k", 0, 0, 0.2456], ["Ca", "8n", 0, 0.3311, 0.2511], ["Ag", "2b", 0.5, 0, 0], ["Ag", "4i", 0, 0.1669, 0], ["Ag", "4j", 0, 0.1608, 0.5], ["In", "2c", 0.5, 0, 0.5]]}}, "notes_on_the_results": {"notes": ["The CaAg in the mixture lies 2 meV per atom below a measured form, which is in space group Cmcm (COD 1509163).", "The relaxed crystal is itself among the listed phases, one from Alexandria.", "No lower state came from starting with parallel spins."]}, "run_times": {"relaxation_and_ground_state": ["The learned potential PET-MAD, first guess at the structure, which DFT may not use (12 atoms): 20 s on 4 vCPUs (AMD EPYC).", "r²SCAN single point, 4 runs (12 atoms): from 11 s (120 k-points, light settings) to 26 s (120 k-points, spin-polarised, light settings) on 4 vCPUs (AMD EPYC), summing to 77 s.", "r²SCAN single point (12 atoms, 320 k-points): 11 s on 16 vCPUs (AMD EPYC).", "r²SCAN relaxation (12 atoms, 144 k-points, 5 steps): 15 s on 16 vCPUs (AMD EPYC).", "r²SCAN single point with band energies (12 atoms, 144 k-points, bands at 134 k-points): 26 s on 16 vCPUs (AMD EPYC).", "Together these used 20 vCPU-minutes."]}}